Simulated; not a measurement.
{"formula": "FrCl4F", "space_group": "C2/m", "property": "spin–orbit splittings at the band edges", "method": {"name": "r²SCAN with spin–orbit coupling", "program": "dft", "known_error": "In our tests on 11 semiconductors with no atom heavier than tellurium, r²SCAN's split-off energies were typically 5% under the measured ones (in Carrier and Wei, arXiv:cond-mat/0403409), while its gaps are usually too narrow, and its spin splittings have had only one test against measurement (Sakano et al., arXiv:1205.3005)."}, "notes": ["The bands, and so the gap, were made self-consistent with spin–orbit coupling, with no atom moved.", "The crystal has an inversion, which with time reversal keeps every level twofold, so no band's spins are split.", "Coordinates of k are in the reciprocal axes of the conventional cell.", "The remaining notes are on the crystal's structure and ground state.", "Nearly all the compounds of Fr from which the hull is built are copies of like elements' compounds, so a missing competing phase is likelier than usual.", "The gap of a halide in r²SCAN+rVV10 is typically 25 to 35% too narrow, by our tests."], "values": {"r²SCAN_gap_without_the_coupling_eV": 2.63, "r²SCAN_gap_with_the_coupling_eV": 2.62, "valence_top_at": "zone-boundary point k = (0, 0, 0.5)", "conduction_bottom_at": "zone-boundary point k = (1, 0, 0)", "valence_spin_splitting_meV": 0, "valence_spin_splitting_coefficient_α_eV_Å": 0, "conduction_spin_splitting_meV": 0, "conduction_spin_splitting_coefficient_α_eV_Å": 0}, "structure": {"cell": {"a": 9.654, "b": 5.943, "c": 6.968, "beta": 96.02}, "sites": [["Fr", "2a", 0, 0, 0], ["Cl", "4i", 0.1577, 0, 0.5556], ["Cl", "4i", 0.3253, 0, 0.7676], ["F", "2b", 0, 0.5, 0]], "relaxed_in": "r²SCAN+rVV10", "starting_structure": "a guess, made by putting other elements into another crystal's structure, with its cell estimated from like compounds, by learned potentials and a fit to DFT's volumes"}, "ground_state": {"method": "r²SCAN+rVV10", "program": "dft", "energy_above_hull_meV_per_atom": 73, "magnetic_order": "none"}, "notes_on_the_results": {"notes": ["Without the coupling, neither edge is a threefold level that lies clear of the other bands, so no split-off energy is given.", "The remaining notes are on the crystal's structure and ground state.", "The crystal's relaxation began in space group C2/c with 12 atoms in the primitive cell, and ended within 0.03 Å of the higher symmetry of space group C2/m."]}, "run_times": {"this_property": ["r²SCAN single point, 2 runs (6 atoms): 9 s (48 k-points) and 18 s (192 k-points) on 4 vCPUs (Intel Xeon).", "r²SCAN single point with band energies, 2 runs (6 atoms, 48 k-points): 12 s (bands at 25 k-points) and 22 s (bands at 104 k-points) on 4 vCPUs (Intel Xeon).", "r²SCAN+SOC single point with band energies (6 atoms, 48 k-points, with a search for the band edges over many further k-points): 2.3 min on 16 vCPUs (Intel Xeon).", "Together these used 40 vCPU-minutes."]}}